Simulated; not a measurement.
{"formula": "BaAl2O4", "space_group": "P6_3", "property": "point defect", "of": {"defect": "Al vacancy", "site": ["Al", "2b", "1/3", "2/3", 0.8009]}, "method": {"name": "r²SCAN supercell at one k-point, searched from several starting structures in PBEsol, corrected for its size, and set against HSE06's band edges", "program": "VASP 6.6.1, with our DFT code for the band edges and the permittivity, and pydefect 0.10.1 for the correction", "known_error": "This sort of defect wasn't checked systematically, but donors' levels deeper than 0.1 eV were 0.4 eV from measured ones on average, and anion vacancies' 0.6 eV; formation energies were 0.5 eV off for Schottky and Frenkel pairs, nearly all in halides, and a like calculation of neutral oxygen vacancies was 0.8 eV off."}, "notes": ["Charges from +3 to −3 were calculated, in a supercell of 112 atoms whose images lie 10.5 Å apart. There, at one mean-value k-point, away from Γ, VASP relaxed 46 defect structures with PBEsol, and then, with r²SCAN, the best at each charge that the defect held. A relaxation stops, often at its first step in the second functional, once it is predicted to gain under 4 meV more in the first or 8 meV in the second, and that gain is counted. One that runs out of steps may have up to 50 meV left. The size correction (after Kumagai and Oba) uses a static permittivity of 10.6 to 10.8 by axis. Of two sites it is on the one that is lowest at a charge of −3, by 0.37 eV in PBEsol. Its other charges were started only there, and on another site its levels may differ. Of the four sites that Al has, only three were calculated.", "Only the nearest neighbours are listed, so longer bonds may be left out.", "The remaining notes are on the crystal's structure and ground state.", "The gap in r²SCAN is typically 20 to 30% too narrow, by our tests."], "caution": "Some of these results are doubtful; see the notes after them.", "values": {"stable_charges": null, "transition_levels": null, "formation_energy_with_fermi_level_at_valence_band_top_eV": null, "formation_energy_with_fermi_level_in_mid_gap_eV": null}, "structure": {"cell": {"a": 10.458, "c": 8.789}, "sites": [["Ba", "2a", 0, 0, 0], ["Ba", "6c", 0.0077, 0.5009, 0.0121], ["Al", "2b", "1/3", "2/3", 0.2018], ["Al", "2b", "1/3", "2/3", 0.8009], ["Al", "6c", 0.1539, 0.3281, 0.7048], ["Al", "6c", 0.1552, 0.3311, 0.3181], ["O", "2b", "1/3", "2/3", 1.0013], ["O", "6c", -0.0031, 0.8197, 0.7342], ["O", "6c", -0.0004, 0.3136, 0.8006], ["O", "6c", 0.1112, 0.3212, 0.5114], ["O", "6c", 0.1818, 0.6846, 0.7439], ["O", "6c", 0.1792, 0.5009, 0.2565]], "relaxed_in": "r²SCAN", "starting_structure": "a measured one from the Crystallography Open Database"}, "ground_state": {"method": "r²SCAN", "program": "our DFT code", "energy_above_hull_meV_per_atom": 0, "magnetic_order": "none"}, "notes_on_the_results": {"notes": ["The band edges are HSE06's, by our DFT code, 5.8 eV apart. Aligned by the mean electrostatic potential, HSE06's valence-band top lies 0.81 eV below r²SCAN's, and its conduction-band bottom 0.26 eV above r²SCAN's, whose gap is 4.74 eV with the supercell's settings. Unless it is said below, a deep level stays put while those edges move, so its depth changes by that edge's shift.", "The defect's levels aren't settled, since at a charge of +3 and +2 a run didn't finish or didn't settle.", "The study goes on without counting those runs of the defect, so none of the numbers below is settled. That leaves no calculated state at a charge of +2, though one there may be stable. It may lie far lower, so any formation energy below may be far too high, and any charge beyond those that were calculated is a guess. As the Fermi level rises through the gap, the defect's charge goes from +1 to −2, then −3. (+1/−2) isn't settled: it comes out 2.14 eV above the valence-band top and 3.66 eV below the conduction-band bottom, but would move towards the trapped hole's level by as much as that one is too deep, divided by its change of charge. The crossing (+1/−3) doesn't depend on that, and lies 2.43 eV above the valence-band top. (−2/−3) lies 3.31 eV above the valence-band top and 2.49 eV below the conduction-band bottom: its hole traps itself on a single O (one with 1 Al and 2 Ba neighbours). That comes from the closed shell's own orbital, counted from the band edge, which avoids the self-interaction that spreads such a carrier. This level moves with that edge, so HSE06's shift is no part of its depth.", "At a charge of −3, its 4 nearest O (at first 1.76 Å away) move about 0.35 Å outwards. At a charge of +1, one O atom nearby moves 2.3 Å, into the empty site, and then has 2 O at 1.47 Å, while 2 other O atoms move 1.4 to 1.6 Å. At a charge of −2 the defect has the trapped hole. 84% of its orbital is on one O, with 7% on another O nearby. The first O's bond to Al, of 1.70 Å, lengthens by 0.06 Å, and its 2 bonds to Ba, of 2.52 Å, lengthen by between 0.21 and 0.26 Å.", "Formation energy, not settled: 3.69 eV with the Fermi level in mid-gap (3.06 eV at the valence-band top and −4.61 eV at the conduction-band bottom), under the conditions of growth that favour the defect most, with a chemical potential, counted from the element at 0 K, of −7.09 eV for Al, in equilibrium with O₂ gas at 1000 K and 1 bar and solid Ba₃Al₄O₉ (structure by analogy). Under the conditions that favour it least, it costs 7.01 eV more. Where the energy is below zero, the defect would form until it had moved the Fermi level.", "At a charge of +1 the defect can capture an electron from the conduction-band bottom, which frees 3.26 eV. Its luminescence isn't settled, since its levels aren't, so these numbers are only for information. The atoms then rearrange, by 20.2 amu^½ Å in mass-weighted distance, and give 3.29 eV to phonons, which is more than that, so it gives off no light. Of that relaxation, 0.30 eV is the correction for the cell's size, mostly for the ions' polarisation beyond it. The motion and its forces are only those within the cell. An atom moves by 1.5 Å or more, so that distance is too long if a like site lies nearer. By the forces that set off that motion, the phonons' mean energy is 38 meV, and so the Huang–Rhys factor is 86. The two states' parabolas cross 0.00 eV up, which is the classical barrier to capture without light. Any error in HSE06's gap passes into these energies. This capture is at the level (+1/0), 2.54 eV above the valence-band top and 3.26 eV below the conduction-band bottom. That isn't among the levels above, since the state at a charge of 0 misses being stable by 0.40 eV where it comes nearest. In that state, with one unpaired electron and 84% of the atoms' spin on two O, one O atom nearby moves 1.7 Å, and then has 1 O at 1.49 Å, while one other O atom moves 1.0 Å towards the site.", "At a charge of +3, +2, +1 and −1 at least one starting structure didn't settle, or rearranged the whole cell, and is left out. It didn't settle on every site, so a lower one may have been missed. At a charge of −1 or above, the vacancy's holes can bond the anions around it in many ways. So further starting structures brought those anions together, or moved one towards the empty site. The most promising new structures, if any, were also relaxed in r²SCAN, and count where it finds them clearly lower. A still lower one isn't ruled out."]}, "run_times": {"this_property": ["Our DFT code, r²SCAN single point (56 atoms, 3×3×3 k-mesh): 14 s on 16 vCPUs (AMD EPYC).", "Our DFT code, HSE06 single point with band energies (56 atoms, 12 k-points, bands at 1 k-point): 3.6 min on 32 vCPUs (AMD EPYC).", "Our DFT code, r²SCAN single point with band energies (56 atoms, 36 k-points, bands at 4 k-points): 24 s on 16 vCPUs (AMD EPYC).", "Our DFT code, r²SCAN DFPT Γ-point phonons, permittivity and Born charges with their ground state (56 atoms, 3×3×3 k-mesh, further k-points of its own for the field's response): 6.1 min on 16 vCPUs (AMD EPYC).", "pydefect, finite-size charge corrections, 45 runs: 2 to 5 s each on 4 vCPUs, summing to 2.0 min.", "Its runs, timed or not, include those on the perfect crystal, and any on an element, but not those behind its hull of competing phases."]}}